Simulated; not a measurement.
{"formula": "KMnF3", "space_group": "Imma", "property": "magnetic ground state among collinear orders", "method": {"name": "r²SCAN+U (U = 1.7 eV on Mn)", "program": "dft", "known_error": "On oxides and halides with a U in our tests, it told rightly whether a magnet has a net moment or is an antiferromagnet in 158 of 184, missed measured ordered moments by 0.3 μB on average, and gave an order to 10 of 11 that really have none. Its competing phases and elements may have used any of our builds. Put on one zero, their energies agreed within 0.13 meV per atom in nine of ten, but about one magnetic run in fifty ended in another state."}, "notes": ["The moments are spins alone, and a site's is that within a sphere whose radius is about 0.4 of its atom's shortest bond.", "In our tests on five chlorides and bromides, the gap in r²SCAN with a U was up to 1.5 eV too narrow. We have tested no fluoride, whose gap may be several eV too narrow."], "caution": "Some of these results are doubtful; see the notes after them.", "values": {"magnetic_order": "antiferromagnetic", "kind_of_order_is_decided_in_this_method": true, "net_moment_μB_per_formula_unit": 0.0, "site_moments_μB": {"Mn": [4.24, -4.24]}, "list_of_orders": [{"order": "the ground state's order (spins opposed in all of the Mn–Mn pairs at 4.17 Å and all at 4.19 Å)", "energy_meV_per_magnetic_atom": -30}, {"order": "spins opposed in none of the Mn–Mn pairs at 4.17 Å and all at 4.19 Å", "energy_meV_per_magnetic_atom": -21}, {"order": "spins opposed in all of the Mn–Mn pairs at 4.17 Å and half at 4.19 Å", "energy_meV_per_magnetic_atom": -21}, {"order": "spins opposed in half of the Mn–Mn pairs at 4.17 Å and half at 4.19 Å", "energy_meV_per_magnetic_atom": -15.9}, {"order": "parallel spins", "energy_meV_per_magnetic_atom": 0}]}, "structure": {"cell": {"a": 5.907, "b": 8.34, "c": 5.954}, "sites": [["K", "4e", 0, 0.25, 0.4973], ["Mn", "4a", 0, 0, 0], ["F", "4e", 0, 0.25, 0.9506], ["F", "8g", 0.25, 0.0259, 0.25]], "relaxed_in": "r²SCAN+U (U = 1.7 eV on Mn)", "starting_structure": "a calculated one from the Materials Project"}, "ground_state": {"method": "r²SCAN+U", "program": "dft", "energy_above_hull_meV_per_atom": 0}, "notes_on_the_results": {"notes": ["By their coarse meshes of k-points, the list's energies can be several meV off.", "Spins are opposed in all of the Mn–Mn pairs at 4.17 Å and in all at 4.19 Å. The spins form alternating (011) layers, 2.4 Å apart. The pairs that F bridges at over 140° are Mn–F–Mn at 4.17 Å (164°) and 4.19 Å (168°), all opposed.", "This is the lowest state found from seven collinear starts. The list's distances and energies, per Mn, are from rougher runs with fewer k-points, on the structure relaxed from parallel spins. With the full k-points, and relaxed only where that promised a gain, this state lies 30 meV per Mn below parallel spins. Relaxing this order promised next to no gain, so its structure is the one to which the parallel start relaxed. The list leaves out further states, from −10.9 up."]}}